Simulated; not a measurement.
{"material": "amorphous Hf₅₈La₃₀Si₁₂ oxynitride with 42% N", "family": "amorphous high-κ oxides", "design": {"base": "Hf", "second": "La", "second_percent": 30, "third": "Si", "third_percent": 12, "fourth": null, "fourth_percent": 0, "nitrogen": 42}, "nominal_atomic_percent": {"Hf": 22.93, "La": 11.86, "N": 25.39, "O": 35.07, "Si": 4.75}, "method": "One cell of this glass, which learned potentials quenched from the melt and DFT then relaxed. One cell's values scatter about the glass's. Springs kept the hot anions from pairing. So fast a quench leaves more disorder than a real glass has, and the composition may really crystallise or unmix. VASP then calculated the cells in r²SCAN+rVV10 at one k-point, without spin. A cell counts as relaxed if no force is over 0.15 eV/Å. A learned potential proposes how the ions follow a strain or a field, and directions in which it slides are pinned. That can leave one cell's modulus a fifth too high. The moduli are Voigt's averages, an upper bound. Neighbours are counted within 1.32 times the cation's usual distance to its three nearest anions, and their means are over the cations. The mean bond length averages each kind of bond's median. The formation energy is from the elements' crystals and molecules, whose runs had their own cutoff and k-meshes, with no correction. The electrons' responses are plain r²SCAN's. The spectrum is of independent electrons on a finer mesh, with the empty bands raised by HSE06's shift. Tauc's line is fitted where α is 30,000 to 200,000 per cm, and no gap is given where it ends well below the cells' lowest transitions. The index is at 633 nm, from ε∞ in a finite field, with that spectrum's dispersion.", "check_against_measurements": {"summary": "Against measurements on dense films and bulk glasses of oxides and oxynitrides, this method's mean error, and its root-mean-square error in a change, were: density 1% low and 5% (45 cases); Young's modulus 18% low and 21% (29 cases); index 1% high and 3% (34 cases); dielectric constant κ 3% low and 37% (76 cases); Tauc gap 13% low and 23% (31 cases, and 1 with no value). Over amorphous materials of all sorts, they were 1% high and 2% for 50 bond lengths, and 1% high and 13% for 53 coordination numbers. No formation energy or thermal conductivity was compared.", "properties": {"density": {"bar": "met", "least_change_taken_as_resolved": "12%"}, "Young's modulus": {"bar": "missed, with an error in a change of 21% (23% among films), against a bar of 11% and 64% for predicting no change", "least_change_taken_as_resolved": "26%"}, "refractive index": {"bar": "missed, with an error in a change of 4.1% among films, against a bar of 3.5% and 19% for predicting no change", "least_change_taken_as_resolved": "7%"}, "dielectric constant κ": {"bar": "missed, with an error in a change of 37% (45% among films), against a bar of 15% and 90% for predicting no change", "least_change_taken_as_resolved": "57%"}, "Tauc gap": {"bar": "missed, with an error in a change of 23%, against a bar of 9% and 39% for predicting no change", "least_change_taken_as_resolved": "26%"}, "mean bond length": {"bar": "missed, with an error in a change of 2.7% among films, against a bar of 2% and 22% for predicting no change", "least_change_taken_as_resolved": "4%"}, "mean coordination number": {"bar": "missed, with an error in a change of 13% (15% among films), against a bar of 10% and 69% for predicting no change", "least_change_taken_as_resolved": "17%"}}}, "known_limit": "In the comparison with measurements, five of nine films with much La or Zr had a calculated κ of 1.6 to 1.8 times the measured one, though two of LaLuO₃ had a third too little. So a rise in κ that comes from adding either may not be real.", "atoms_in_the_cell": {"Hf": 23, "La": 12, "N": 26, "O": 35, "Si": 5}, "density_g_per_cm3": 7.733, "youngs_modulus_gpa": 102.786, "mean_coordination": 5.6, "mean_bond_length_angstrom": 2.21, "formation_energy_ev_per_atom": -2.76, "static_dielectric_constant": 19.819, "refractive_index": 2.269, "tauc_gap_ev": 3.607, "bulk_modulus_gpa": 98.627, "shear_modulus_gpa": 38.749, "electronic_dielectric_constant": 4.888, "hse06_gap_between_levels_at_gamma_ev": 3.774, "failures": [], "structure_from_the_learned_potential": {"cubic_cell_side_angstrom": 11.341, "positions_angstrom": {"Hf": [[9.956, 7.69, 5.956], [10.39, 8.582, 9.906], [0.884, 2.246, 5.13], [7.838, 3.878, 10.042], [11.32, 5.611, 10.62], [6.962, 7.673, 10.931], [9.373, 0.294, 6.146], [9.7, 2.353, 2.645], [1.86, 7.772, 1.242], [4.5, 3.733, 4.64], [3.304, 0.531, 4.539], [7.171, 0.696, 3.739], [2.218, 3.527, 10.113], [3.817, 6.525, 10.426], [7.422, 1.14, 8.428], [7.507, 8.714, 4.333], [2.167, 7.286, 4.209], [6.098, 2.993, 2.009], [4.902, 9.71, 10.143], [7.318, 9.276, 7.988], [5.265, 4.414, 8.222], [8.778, 6.258, 8.251], [2.014, 9.5, 10.057]], "La": [[0.755, 10.939, 2.409], [10.675, 0.677, 10.367], [0.929, 10.198, 6.723], [5.273, 6.962, 6.323], [10.733, 3.316, 7.93], [4.068, 0.972, 8.381], [1.809, 4.327, 2.12], [7.94, 3.796, 5.365], [9.857, 6.157, 2.293], [4.689, 9.507, 2.381], [7.562, 11.193, 0.36], [1.67, 6.735, 7.677]], "N": [[6.24, 2.574, 4.014], [3.656, 5.674, 4.342], [9.097, 1.372, 4.319], [5.852, 7.635, 3.914], [2.319, 5.355, 11.308], [5.592, 6.182, 11.269], [7.28, 4.07, 0.632], [3.917, 5.984, 8.446], [5.586, 4.401, 6.232], [0.973, 6.48, 2.578], [5.751, 5.109, 2.59], [6.2, 11.151, 9.467], [9.636, 4.876, 9.531], [3.397, 8.418, 11.206], [2.948, 9.061, 8.329], [3.025, 0.328, 2.388], [5.453, 9.589, 6.882], [8.623, 10.88, 7.933], [7.027, 5.364, 8.764], [6.117, 9.325, 0.388], [5.228, 11.107, 4.357], [10.504, 7.69, 7.959], [2.949, 2.45, 5.118], [3.2, 11.049, 6.473], [7.806, 8.023, 6.428], [3.185, 8.237, 5.781]], "O": [[9.155, 7.708, 3.956], [0.827, 9.437, 0.539], [3.663, 3.161, 8.882], [1.259, 0.143, 4.609], [6.3, 2.794, 9.083], [9.101, 4.146, 3.291], [10.429, 0.986, 1.282], [3.97, 3.002, 2.449], [3.777, 7.207, 2.271], [0.334, 2.575, 3.245], [9.389, 10.088, 10.875], [0.87, 2.183, 9.463], [9.297, 5.617, 6.418], [7.749, 1.619, 1.965], [1.005, 7.517, 9.991], [3.279, 11.081, 10.243], [8.671, 1.929, 9.92], [2.598, 2.334, 0.426], [8.625, 2.196, 7.002], [7.363, 10.187, 2.798], [0.993, 4.797, 8.977], [5.964, 0.963, 6.838], [0.264, 10.175, 9.171], [2.113, 8.96, 2.946], [7.706, 6.731, 1.286], [5.192, 1.382, 1.007], [8.365, 8.036, 9.431], [10.239, 7.149, 0.043], [0.572, 7.273, 5.456], [5.838, 8.206, 9.202], [10.209, 9.808, 5.653], [7.47, 10.698, 5.443], [0.43, 3.869, 6.072], [11.207, 1.092, 6.649], [11.065, 4.425, 0.853]], "Si": [[4.832, 6.388, 3.248], [5.828, 10.945, 5.925], [6.567, 5.526, 1.151], [3.626, 1.623, 1.504], [3.716, 9.45, 6.857]]}}, "structure_relaxed_by_dft": {"cubic_cell_side_angstrom": 11.365, "positions_angstrom": {"Hf": [[9.997, 7.677, 5.964], [10.408, 8.604, 9.894], [0.875, 2.236, 5.125], [7.848, 3.874, 10.08], [11.338, 5.642, 10.621], [6.984, 7.666, 10.957], [9.394, 0.287, 6.148], [9.711, 2.355, 2.641], [1.865, 7.856, 1.27], [4.501, 3.757, 4.643], [3.325, 0.55, 4.57], [7.186, 0.691, 3.758], [2.21, 3.541, 10.103], [3.821, 6.545, 10.435], [7.47, 1.133, 8.455], [7.529, 8.721, 4.376], [2.186, 7.326, 4.223], [6.098, 2.99, 2.016], [4.928, 9.718, 10.169], [7.345, 9.307, 8.052], [5.283, 4.403, 8.232], [8.753, 6.274, 8.258], [2.016, 9.517, 10.065]], "La": [[0.795, 11.043, 2.39], [10.708, 0.676, 10.369], [0.929, 10.215, 6.714], [5.279, 6.983, 6.357], [10.739, 3.36, 7.908], [4.129, 0.983, 8.42], [1.814, 4.356, 2.102], [7.949, 3.799, 5.369], [9.87, 6.163, 2.28], [4.727, 9.536, 2.412], [7.611, 11.194, 0.404], [1.696, 6.759, 7.68]], "N": [[6.218, 2.56, 4.026], [3.66, 5.71, 4.379], [9.118, 1.365, 4.322], [5.865, 7.662, 3.942], [2.321, 5.362, 11.293], [5.573, 6.209, 11.329], [7.27, 4.082, 0.638], [3.926, 5.965, 8.445], [5.614, 4.418, 6.233], [0.977, 6.518, 2.579], [5.74, 5.121, 2.623], [6.248, 11.125, 9.461], [9.635, 4.9, 9.554], [3.387, 8.433, 11.252], [2.965, 9.025, 8.35], [3.069, 0.35, 2.403], [5.468, 9.593, 6.92], [8.664, 10.891, 7.947], [7.021, 5.367, 8.825], [6.141, 9.326, 0.389], [5.248, 11.106, 4.388], [10.512, 7.682, 7.973], [2.951, 2.473, 5.116], [3.22, 11.091, 6.524], [7.807, 8.029, 6.459], [3.177, 8.293, 5.786]], "O": [[9.149, 7.679, 3.986], [0.846, 9.526, 0.532], [3.7, 3.157, 8.934], [1.297, 0.143, 4.618], [6.327, 2.781, 9.086], [9.104, 4.155, 3.276], [10.413, 0.977, 1.268], [3.968, 3.028, 2.426], [3.764, 7.262, 2.337], [0.335, 2.542, 3.222], [9.397, 10.1, 10.869], [0.841, 2.218, 9.468], [9.315, 5.597, 6.448], [7.751, 1.63, 1.991], [0.994, 7.558, 10.005], [3.298, 11.083, 10.221], [8.7, 1.923, 9.96], [2.598, 2.334, 0.399], [8.652, 2.18, 7.006], [7.351, 10.207, 2.81], [0.981, 4.82, 8.969], [6.009, 0.933, 6.866], [0.273, 10.195, 9.162], [2.098, 9.014, 2.955], [7.708, 6.726, 1.289], [5.205, 1.388, 0.995], [8.376, 8.047, 9.445], [10.261, 7.177, 0.035], [0.584, 7.286, 5.484], [5.843, 8.194, 9.249], [10.235, 9.802, 5.668], [7.502, 10.71, 5.451], [0.414, 3.877, 6.03], [11.237, 1.092, 6.635], [11.085, 4.458, 0.839]], "Si": [[4.836, 6.416, 3.284], [5.856, 10.936, 5.949], [6.549, 5.531, 1.174], [3.636, 1.642, 1.49], [3.729, 9.481, 6.888]]}}, "run_times": ["melt and quench on the learned potential PET-MAD-S 1.6 (with VASP's single points, to correct its pressure), 6 runs (96 to 104 atoms): 5,795 to 8,417 s each on 4 vCPUs (AMD EPYC, Intel Xeon).", "r²SCAN+rVV10 relaxation in VASP, 6 runs (96 to 104 atoms): 819 to 3,067 s each on 16 vCPUs (AMD EPYC, Intel Xeon).", "r²SCAN response to a field in VASP, 4 runs (96 to 104 atoms): 1,480 to 3,577 s each on 16 vCPUs (AMD EPYC, Intel Xeon).", "r²SCAN+rVV10 force constants in VASP, 4 runs (96 to 104 atoms): 920 to 1,111 s each on 16 vCPUs (AMD EPYC).", "r²SCAN+rVV10 elastic constants in VASP, 6 runs (96 to 104 atoms): 1,255 to 3,254 s each on 16 vCPUs (AMD EPYC, Intel Xeon).", "HSE06 levels in VASP, 4 runs (96 to 104 atoms): 334 to 510 s each on 16 vCPUs (AMD EPYC, Intel Xeon).", "r²SCAN optical spectrum in VASP, 4 runs (96 to 104 atoms): 819 to 1,227 s each on 16 vCPUs (AMD EPYC, Intel Xeon)."]}